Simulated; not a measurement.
{"formula": "SrAu2SnSe4", "space_group": "I222", "property": "relaxed structure and formation energy", "method": {"name": "r²SCAN+rVV10", "program": "our DFT code", "known_error": "On compounds with a large volume per atom in our tests, it missed measured formation enthalpies by 0.06 eV per atom and volumes by 1.7% on average. Its competing phases and elements may have used one too. Put on one zero, their energies agreed within 0.13 meV per atom in nine of ten, but about one magnetic run in fifty ended in another state."}, "notes": ["The values with spin–orbit coupling rest on a further run, with no atom moved. All the others leave it out. In our tests on six compounds, our DFT code and VASP differed by 0.01 eV per atom on average in the coupling's effect on the formation energy.", "The hull is built from a list of measured and predicted phases of these elements, in the same method. Most of those were relaxed by a learned potential and then loosely by DFT, which in a few left the potential's cell as it was.", "In our tests the cohesive energies of 22 transition metals missed by 0.4 eV per atom on average, and a compound carries its elements' errors in proportion.", "The formation energy is relative to fcc Sr (ferromagnetic in r²SCAN+rVV10, unlike the real metal; the moments lower that metal by about 8 meV per Sr atom), fcc Au, grey Sn and trigonal Se.", "Our list of phases has no other structure of this formula, so none was compared."], "caution": "Some of these results are doubtful; see the notes after them.", "structure": {"cell": {"a": 6.806, "b": 7.849, "c": 8.288}, "sites": [["Sr", "2a", 0, 0, 0], ["Au", "4h", 0.5, 0.3105, 0], ["Sn", "2d", 0, 0.5, 0], ["Se", "8k", 0.2136, 0.3077, 0.1776]], "relaxed_in": "r²SCAN+rVV10", "before_relaxation": {"source": "a calculated one, made by putting other elements into a structure from the Materials Project or the Crystallography Open Database and relaxing it with the learned potential PET-OMat", "space_group": "I222", "cell": {"a": 6.869, "b": 7.979, "c": 8.611}, "sites": [["Sr", "2a", 0, 0, 0], ["Au", "4h", 0.5, 0.3077, 0], ["Sn", "2d", 0, 0.5, 0], ["Se", "8k", 0.213, 0.3041, 0.1706]]}}, "values": {"formation_energy_eV_per_atom": -0.737, "energy_above_hull_meV_per_atom": 54, "cohesive_energy_eV_per_atom": 3.72, "band_gap_eV": 0.9, "gap_is_direct": false, "least_direct_gap_eV": 1.0, "density_g_per_cm3": 6.87, "volume_Å3_per_atom": 27.67, "magnetic_order": "none", "formation_energy_with_spin_orbit_eV_per_atom": -0.724, "band_gap_with_spin_orbit_eV": 0.87, "least_direct_gap_with_spin_orbit_eV": 0.97, "dimensions_of_bonding": 3, "is_polar": false, "nearest_neighbours_Å": {"Au–Se": 2.44, "Sn–Se": 2.56, "Sr–Se": 3.18}, "neighbours": {"Sr": "8 Se (4 at 3.18 and 4 at 3.64 Å)", "Au": "4 Se (2 at 2.44 and 2 at 3.18 Å, the nearest two 179° apart) and 1 Au at 2.97 Å [AuSe₄, with angles of 82, 98, 146 and 179°]", "Sn": "4 Se at 2.56 Å [SnSe₄ tetrahedron]", "Se": "2 Au at 2.44 and 3.18 Å, 1 Sn at 2.56 Å and 2 Sr at 3.18 and 3.64 Å"}, "shortest_distances_of_other_pairs_Å": {"Au–Sn": 3.71, "Sr–Sn": 3.92}, "lowest_mixture_of_other_formulas": [{"formula": "Sr2SnSe5", "space_group": "P2_12_12", "share_of_atoms": 0.5, "formation_energy_eV_per_atom": -1.394, "structure_is_from": "the Materials Project"}, {"formula": "SnSe2", "space_group": "P-3m1", "share_of_atoms": 0.188, "formation_energy_eV_per_atom": -0.443, "structure_is_from": "the Materials Project"}, {"formula": "Au", "share_of_atoms": 0.188}, {"formula": "AuSe", "space_group": "C2/m", "share_of_atoms": 0.125, "formation_energy_eV_per_atom": -0.088, "structure_is_from": "the Materials Project"}], "energy_above_that_mixture_meV_per_atom": 54}, "notes_on_the_results": {"notes": ["DFT reaches this structure both by itself and after a learned potential has taken the relaxation's first steps. No distortion of lower symmetry was looked for, except any that an order of spins or orbitals brings, so the crystal may be unstable against one.", "Through its 8 Se, Sr shares edges with 8 Au and 2 Sn, and corners with 8 Sr and 4 Sn. Through its 4 Se, Au shares edges with 4 Sr, and corners with 4 Au (Au–Se–Au 151°) and 4 Sn. Through its 4 Se, Sn shares edges with 2 Sr, and corners with 4 Sr and 8 Au.", "The strongest bonds, judged by their lengths, form a three-dimensional network, which would be layers without the Sr–Se bonds of 3.64 Å or more.", "No moments survive from a start with parallel spins.", "The band gap is indirect, from the zone-boundary point k = (0, 0, 1) to Γ. The least direct gap lies at the zone-boundary point k = (0, 0, 1). Here k is in the reciprocal axes of the conventional cell.", "At its size, the gap in r²SCAN+rVV10 is typically 20 to 40% too narrow, by our tests, and can be under half the real one."]}, "run_times": {"relaxation_and_ground_state": ["The learned potential PET-MAD, first guess at the structure, which DFT may not use (8 atoms): 12 s on 4 vCPUs (AMD EPYC).", "Our DFT code, r²SCAN+rVV10 single point, 3 runs (8 atoms): from 6 s (4×4×4 k-mesh) to 37 s (45 k-points, spin-polarised) on 4 vCPUs, summing to 54 s.", "Our DFT code, r²SCAN+rVV10 single point (8 atoms, 6×6×6 k-mesh): 6 s on 16 vCPUs (AMD EPYC).", "Our DFT code, r²SCAN+rVV10 relaxation, 5 runs (8 atoms): from 11 s (3×3×3 k-mesh, 6 steps) to 39 s (192 k-points, 2 steps) on 4 vCPUs (Intel Xeon), summing to 2.1 min.", "Our DFT code, r²SCAN+rVV10 single point with band energies, 2 runs (8 atoms, 108 k-points): 14 s (bands at 8 k-points) and 2.5 min (bands at 95 k-points) on 4 vCPUs.", "Our DFT code, r²SCAN+rVV10+SOC single point with band energies (8 atoms, 4×4×4 k-mesh, bands at 10 k-points): 38 s on 4 vCPUs (Intel Xeon Platinum 8488C).", "Together these used 28 vCPU-minutes."]}}